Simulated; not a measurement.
{"material": "amorphous Ga₀.₈La₀.₂O₁.₀₉N₀.₂₇ on GaN", "family": "amorphous insulators on GaN and silicon carbide", "design": {"channel": "GaN", "host": "Ga", "guest": "La", "share": 0.2, "nitrogen": 0.2}, "what": "one cell of amorphous Ga₀.₈La₀.₂O₁.₀₉N₀.₂₇", "formula": "Ga40La10N14O54", "method": "Quenched from the melt with the learned potential PET-MAD, which also gave the vibrations, and relaxed with its cell in r²SCAN (our DFT code). The gap with vibrations is from one snapshot, so its difference from the gap at rest is noisy. A gap is at Γ. It passes over one filled level for every 20 anions, and up to as many empty ones that are spread over fewer than ten atoms. The optical permittivity is from r²SCAN in VASP.", "check_against_measurements": {"summary": "Barriers for holes were compared with 18 photoemission values from three groups, mostly of simple oxides on GaN. A change of insulator within one group's values was 0.63 eV off, against 1.03 eV for predicting no change, but among the metal oxides alone it was hardly better than predicting no change. Barriers for electrons failed the same check (1.6 eV off, no better than no change), and oxynitrides, the interface's own dipole and the other properties are unchecked.", "properties": {"barrier for holes": {"bar": "missed, with an error in a change of 0.63 eV, where 0.5 was allowed and predicting no change gives 1.03", "least_change_taken_as_resolved": "0.65 eV"}}, "failed": {"barrier for electrons": "an error in a change of 1.63 eV, against a bar of 0.50 and 1.60 for predicting no change"}}, "known_limit": "Against 12 measured cases on GaN and SiC, ten of this method's conduction edges were within about 0.8 eV, as often high as low. MgO's was about 3 eV too low, and that of an oxide of Al and Ti 1.5 eV too high. So a change in the barrier for electrons between insulators was no better than predicting none.", "caveats": ["By our own rule, a cell is partly crystallised if its cations' strongest Bragg peak is over half a perfect crystal's. Glassy ones have 0.15 to 0.4 of it, and some lie between.", "The hybrid's gaps of these glasses can miss those of real films by about 2 eV either way. Silica's is 9.9 eV against a measured 8.9 (Afanas'ev and Stesmans, 2000), and MgO's barriers on GaN are 2.3 eV for holes and 0.1 for electrons, against a measured 1.2 and 2.8 (Supardan and colleagues, 2019)."], "quench_ps": 15.0, "partly_crystallised": false, "density_g_cm3": 5.259, "optical_permittivity_zz": 3.903, "gap_ev": {"r2scan": 2.414, "hse06": 3.341, "dielectric_dependent_pbe0": 4.127, "dielectric_dependent_pbe0_with_vibrations": 3.868}, "cations": {"Ga": {"anions_around": 4.075, "median_bond_angstrom": 1.881}, "La": {"anions_around": 6.8, "median_bond_angstrom": 2.479}}, "largest_force_left_ev_angstrom": 0.028, "structure_from_learned_potential": {"lattice_angstrom": [[11.833, 0.0, 0.0], [0.0, 11.833, 0.0], [0.0, 0.0, 11.833]], "sites_fractional": [["N", 0.155, 0.2816, 0.2955], ["O", 0.2904, 0.5258, 0.23], ["N", 0.2456, 0.6774, 0.4202], ["O", 0.9455, 0.1374, 0.7302], ["O", 0.1389, 0.5414, 0.8834], ["O", 0.5651, 0.284, 0.9725], ["O", 0.4198, 0.8984, 0.0854], ["Ga", 0.2939, 0.1968, 0.3039], ["La", 0.7398, 0.7575, 0.338], ["La", 0.8715, 0.4409, 0.4416], ["O", 0.3184, 0.9147, 0.3107], ["N", 0.0599, 0.8093, 0.3259], ["O", 0.7758, 0.0921, 0.1477], ["N", 0.3593, 0.8788, 0.8293], ["Ga", 0.9095, 0.1927, 0.5892], ["O", 0.9252, 0.8964, 0.1411], ["Ga", 0.5198, 0.8643, 0.8037], ["Ga", 0.6791, 0.2012, 0.0537], ["La", 0.3622, 0.2614, 0.9655], ["La", 0.1333, 0.2405, 0.7164], ["O", 0.1203, 0.719, 0.6661], ["Ga", 0.5707, 0.6932, 0.5692], ["Ga", 0.0909, 0.646, 0.384], ["Ga", 0.6533, 0.2296, 0.5744], ["Ga", 0.9623, 0.9277, 0.3952], ["La", 0.7269, 0.1487, 0.3326], ["Ga", 0.0754, 0.8729, 0.6465], ["O", 0.3144, 0.1463, 0.4518], ["O", 0.8068, 0.9342, 0.3844], ["Ga", 0.1159, 0.9905, 0.9416], ["Ga", 0.3782, 0.6149, 0.3449], ["Ga", 0.7468, 0.6501, 0.0833], ["O", 0.2684, 0.3452, 0.8158], ["O", 0.4174, 0.9228, 0.5388], ["La", 0.0225, 0.7073, 0.8871], ["La", 0.7565, 0.9108, 0.9893], ["Ga", 0.974, 0.5813, 0.152], ["O", 0.8678, 0.3417, 0.6242], ["N", 0.6932, 0.5107, 0.0434], ["O", 0.7282, 0.5648, 0.4039], ["Ga", 0.5922, 0.1213, 0.8187], ["N", 0.0728, 0.9101, 0.8015], ["Ga", 0.4722, 0.4569, 0.6856], ["N", 0.1863, 0.8964, 0.0605], ["N", 0.2865, 0.1317, 0.1579], ["Ga", 0.5179, 0.8109, 0.1679], ["O", 0.498, 0.4943, 0.3398], ["O", 0.0473, 0.1988, 0.5198], ["O", 0.0011, 0.1936, 0.1202], ["Ga", 0.0639, 0.8271, 0.159], ["Ga", 0.4433, 0.2388, 0.4748], ["Ga", 0.5121, 0.3757, 0.2287], ["Ga", 0.6088, 0.4777, 0.4484], ["O", 0.6535, 0.0777, 0.9563], ["N", 0.5362, 0.4997, 0.8312], ["O", 0.1044, 0.4576, 0.6596], ["O", 0.2647, 0.088, 0.6779], ["Ga", 0.2201, 0.4857, 0.7613], ["O", 0.5885, 0.9851, 0.7333], ["O", 0.5092, 0.7332, 0.7069], ["Ga", 0.326, 0.033, 0.8114], ["Ga", 0.2969, 0.9736, 0.1558], ["O", 0.6947, 0.773, 0.5396], ["O", 0.8063, 0.2704, 0.981], ["O", 0.0533, 0.5253, 0.2824], ["O", 0.0658, 0.6896, 0.0899], ["Ga", 0.1496, 0.2159, 0.1403], ["Ga", 0.3743, 0.5811, 0.1059], ["O", 0.9857, 0.6032, 0.4898], ["O", 0.2174, 0.1063, 0.9053], ["O", 0.4199, 0.2869, 0.3241], ["O", 0.1871, 0.3629, 0.0788], ["O", 0.4386, 0.1352, 0.8431], ["Ga", 0.2996, 0.0236, 0.5456], ["O", 0.4533, 0.441, 0.0925], ["Ga", 0.0825, 0.4236, 0.9673], ["O", 0.5649, 0.8865, 0.2998], ["Ga", 0.7816, 0.3278, 0.756], ["O", 0.8879, 0.2714, 0.349], ["O", 0.816, 0.9109, 0.7893], ["Ga", 0.028, 0.2067, 0.3642], ["O", 0.4681, 0.7159, 0.45], ["O", 0.4645, 0.3361, 0.589], ["O", 0.6655, 0.7757, 0.1349], ["La", 0.7226, 0.6378, 0.8081], ["O", 0.8004, 0.452, 0.836], ["Ga", 0.2068, 0.8328, 0.3855], ["O", 0.0387, 0.2969, 0.8866], ["N", 0.3462, 0.5621, 0.7073], ["Ga", 0.423, 0.6103, 0.8436], ["O", 0.6801, 0.34, 0.4616], ["Ga", 0.9472, 0.2025, 0.967], ["O", 0.9587, 0.9179, 0.5553], ["O", 0.6262, 0.272, 0.1969], ["N", 0.959, 0.0444, 0.9633], ["N", 0.6688, 0.2279, 0.7289], ["O", 0.9129, 0.6373, 0.7381], ["O", 0.4371, 0.6842, 0.2119], ["O", 0.579, 0.5386, 0.5903], ["Ga", 0.4527, 0.8735, 0.3995], ["Ga", 0.3229, 0.8199, 0.9757], ["Ga", 0.5744, 0.4392, 0.9728], ["Ga", 0.939, 0.0008, 0.8072], ["O", 0.8459, 0.6466, 0.207], ["Ga", 0.0245, 0.5921, 0.6407], ["O", 0.7825, 0.1314, 0.5294], ["N", 0.9594, 0.4676, 0.0499], ["La", 0.7471, 0.9466, 0.6092], ["O", 0.1908, 0.9082, 0.5292], ["O", 0.0009, 0.0584, 0.3072], ["La", 0.3145, 0.7443, 0.6239], ["Ga", 0.8206, 0.4301, 0.9939], ["Ga", 0.9293, 0.0515, 0.1499], ["O", 0.8318, 0.7098, 0.961], ["N", 0.359, 0.665, 0.9752], ["Ga", 0.1702, 0.4292, 0.2329], ["O", 0.6206, 0.7941, 0.897], ["O", 0.5631, 0.1419, 0.4798]]}, "structure_after_r2scan": {"lattice_angstrom": [[12.086, 0.247, 0.159], [0.247, 11.737, 0.216], [0.159, 0.216, 11.671]], "sites_fractional": [["N", 0.1555, 0.2775, 0.2942], ["O", 0.2882, 0.5241, 0.2318], ["N", 0.2428, 0.6728, 0.4241], ["O", 0.9385, 0.1529, 0.739], ["O", 0.1374, 0.5461, 0.8778], ["O", 0.5655, 0.2791, 0.9819], ["O", 0.4182, 0.8967, 0.0816], ["Ga", 0.2965, 0.1952, 0.3], ["La", 0.7348, 0.766, 0.3385], ["La", 0.8667, 0.4531, 0.4292], ["O", 0.3152, 0.912, 0.3114], ["N", 0.0631, 0.8082, 0.3272], ["O", 0.7784, 0.0904, 0.1489], ["N", 0.3616, 0.8854, 0.8266], ["Ga", 0.9095, 0.1949, 0.5866], ["O", 0.9254, 0.8924, 0.1461], ["Ga", 0.5187, 0.8659, 0.8017], ["Ga", 0.6843, 0.198, 0.0556], ["La", 0.365, 0.2653, 0.9668], ["La", 0.1301, 0.2475, 0.714], ["O", 0.1157, 0.7181, 0.6657], ["Ga", 0.5655, 0.689, 0.5729], ["Ga", 0.0931, 0.6439, 0.3838], ["Ga", 0.6481, 0.2345, 0.5745], ["Ga", 0.9606, 0.9253, 0.3946], ["La", 0.7404, 0.1577, 0.3358], ["Ga", 0.0743, 0.8763, 0.6462], ["O", 0.3228, 0.142, 0.4487], ["O", 0.8072, 0.9331, 0.3903], ["Ga", 0.1197, 0.9915, 0.9398], ["Ga", 0.3737, 0.6095, 0.3483], ["Ga", 0.7445, 0.6424, 0.0896], ["O", 0.2688, 0.3421, 0.8126], ["O", 0.4115, 0.9183, 0.543], ["La", 0.0139, 0.7108, 0.8842], ["La", 0.7546, 0.9066, 0.9909], ["Ga", 0.9718, 0.5816, 0.1508], ["O", 0.8677, 0.347, 0.6141], ["N", 0.6936, 0.5146, 0.0272], ["O", 0.7142, 0.5753, 0.4057], ["Ga", 0.5937, 0.1232, 0.8191], ["N", 0.0745, 0.9152, 0.8007], ["Ga", 0.476, 0.446, 0.6878], ["N", 0.1887, 0.8957, 0.0633], ["N", 0.2874, 0.1325, 0.1533], ["Ga", 0.5133, 0.8059, 0.1681], ["O", 0.4933, 0.4895, 0.344], ["O", 0.0488, 0.1894, 0.5216], ["O", 0.0048, 0.194, 0.1194], ["Ga", 0.0666, 0.8253, 0.1583], ["Ga", 0.4471, 0.2308, 0.4701], ["Ga", 0.5136, 0.3739, 0.231], ["Ga", 0.605, 0.4778, 0.4481], ["O", 0.6588, 0.0771, 0.9562], ["N", 0.5344, 0.4901, 0.8315], ["O", 0.1106, 0.4592, 0.6584], ["O", 0.2666, 0.0973, 0.6765], ["Ga", 0.2241, 0.487, 0.7583], ["O", 0.5909, 0.9881, 0.7324], ["O", 0.5044, 0.7264, 0.7168], ["Ga", 0.3291, 0.0423, 0.8117], ["Ga", 0.2953, 0.9732, 0.1531], ["O", 0.6818, 0.7759, 0.5464], ["O", 0.809, 0.2702, 0.983], ["O", 0.0555, 0.5268, 0.2817], ["O", 0.0622, 0.6896, 0.0874], ["Ga", 0.1491, 0.2171, 0.1382], ["Ga", 0.3729, 0.5818, 0.1059], ["O", 0.9844, 0.6025, 0.4892], ["O", 0.2157, 0.1089, 0.9054], ["O", 0.4185, 0.2829, 0.318], ["O", 0.186, 0.3673, 0.0762], ["O", 0.4412, 0.1369, 0.846], ["Ga", 0.2945, 0.0224, 0.548], ["O", 0.4568, 0.4425, 0.0951], ["Ga", 0.081, 0.4281, 0.9656], ["O", 0.5564, 0.8798, 0.2989], ["Ga", 0.7842, 0.3233, 0.7505], ["O", 0.8951, 0.2784, 0.3518], ["O", 0.8254, 0.9166, 0.7952], ["Ga", 0.0307, 0.204, 0.3639], ["O", 0.4594, 0.711, 0.4573], ["O", 0.4767, 0.329, 0.5828], ["O", 0.6602, 0.7695, 0.1371], ["La", 0.7222, 0.6328, 0.8137], ["O", 0.8082, 0.4462, 0.8279], ["Ga", 0.2045, 0.8312, 0.3868], ["O", 0.0407, 0.3036, 0.8863], ["N", 0.3505, 0.5574, 0.7035], ["Ga", 0.4286, 0.6111, 0.8364], ["O", 0.6851, 0.3422, 0.4557], ["Ga", 0.9515, 0.2068, 0.9662], ["O", 0.9581, 0.919, 0.5563], ["O", 0.6344, 0.2768, 0.2016], ["N", 0.9649, 0.047, 0.9674], ["N", 0.664, 0.238, 0.7307], ["O", 0.9098, 0.6418, 0.7375], ["O", 0.4309, 0.6817, 0.2119], ["O", 0.5785, 0.5326, 0.5933], ["Ga", 0.4455, 0.8691, 0.4018], ["Ga", 0.3237, 0.8209, 0.9741], ["Ga", 0.5758, 0.4351, 0.9758], ["Ga", 0.9407, 0.0088, 0.8112], ["O", 0.8404, 0.6343, 0.2142], ["Ga", 0.0226, 0.5927, 0.6411], ["O", 0.7857, 0.1318, 0.5377], ["N", 0.9551, 0.4723, 0.0464], ["La", 0.7514, 0.9424, 0.6117], ["O", 0.1884, 0.9118, 0.5288], ["O", 0.9947, 0.0589, 0.307], ["La", 0.3097, 0.7423, 0.628], ["Ga", 0.8237, 0.4295, 0.9887], ["Ga", 0.9311, 0.0495, 0.1434], ["O", 0.8294, 0.7072, 0.9657], ["N", 0.3598, 0.6648, 0.9699], ["Ga", 0.1727, 0.4286, 0.2323], ["O", 0.6233, 0.7965, 0.8945], ["O", 0.5741, 0.1415, 0.4766]]}, "run_times": ["r²SCAN and HSE06 on the channel's crystal in our DFT code (4 atoms): 11 s on 16 vCPUs (Intel Xeon).", "melt, quench and vibrations of the glass with PET-MAD, 6 runs (118 atoms): 1,920 to 2,271 s each on 4 vCPUs (AMD EPYC).", "r²SCAN relaxation of the glass in our DFT code, 6 runs (118 atoms): 245 to 579 s each on 16 vCPUs (AMD EPYC, Intel Xeon).", "levels of the glass in our DFT code, once with HSE06 and twice with dielectric-dependent PBE0, 6 runs (118 atoms): 449 to 934 s each on 16 vCPUs (AMD EPYC, Intel Xeon).", "melt and quench of the insulator on the channel with PET-MAD, 10 runs (306 atoms): 1,355 to 2,861 s each on 16 vCPUs (AMD EPYC).", "r²SCAN relaxation of the stack in our DFT code, 10 runs (396 atoms): 473 to 1,225 s each on 16 vCPUs (AMD EPYC, Intel Xeon)."]}